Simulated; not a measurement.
{"formula": "FeCo", "space_group": "Pm-3m", "property": "magnetic ground state among collinear orders", "method": {"name": "r²SCAN", "program": "dft", "known_error": "On metals of V to Ni other than oxides and halides in our tests, it told rightly whether a magnet has a net moment or is an antiferromagnet in 82 of 96, made strong magnets' net moments 14% too large on average, and gave moments to 13 of 22 that have no magnetic order."}, "notes": ["The moments are spins alone, and a site's is that within a sphere whose radius is about 0.4 of its atom's shortest bond.", "Moments that are too large can reverse the polarisation's sign, as they do in iron.", "In our tests r²SCAN made most magnetic metals' net moments too large, a few by over half. A weak moment can be several times too large, and even a large one may not be real."], "caution": "Some of these results are doubtful; see the notes after them.", "structure": {"cell": {"a": 2.838}, "sites": [["Fe", "1a", 0, 0, 0], ["Co", "1b", 0.5, 0.5, 0.5]], "relaxed_in": "r²SCAN", "starting_structure": "a measured one from the Crystallography Open Database"}, "values": {"magnetic_order": "ferromagnetic", "kind_of_order_is_decided_in_this_method": true, "net_moment_μB_per_formula_unit": 4.82, "magnetisation_T": 2.46, "site_moments_μB": {"Fe": 3.09, "Co": 1.96}, "spin_polarisation_at_fermi_level_percent": -18, "list_of_orders": [{"order": "parallel spins", "energy_meV_per_magnetic_atom": 0}, {"order": "spins opposed in 1/4 of the Co–Fe pairs at 2.46 Å, 1/3 of the Fe–Fe pairs at 2.84 Å and 1/3 of the Co–Co pairs at 2.84 Å", "energy_meV_per_magnetic_atom": 264}, {"order": "spins opposed in half of the Co–Fe pairs at 2.46 Å, 1/3 of the Fe–Fe pairs at 2.84 Å and 1/3 of the Co–Co pairs at 2.84 Å (1.4 μB on Co)", "energy_meV_per_magnetic_atom": 381}]}, "measured": ["The measured magnetic order is ferromagnetic (quoted by Gerasimov et al., arXiv:1907.06613, 2019).", "The measured net moment is 4.85 μB per formula unit, at room temperature, by vibrating sample magnetometry, on an annealed powder (Rajesh et al., Scientific Reports, 2018).", "A real order can be non-collinear, or repeat over a longer distance than any of the few arrangements that are calculated.", "A measured moment includes the orbital part, which a calculation without spin–orbit coupling leaves out.", "Measured: ordered moment 2.9 μB (for Fe, ordered alloy, neutron diffraction and magnetometer).", "Measured: ordered moment 1.8 μB (ordered CsCl type, for Co, approximate).", "Measured: ordered moment 2.9 μB (for Fe).", "Measured: ordered moment 1.8 μB (for Co, ordered alloy, approximate, neutron diffraction and magnetization).", "Measured: saturation magnetisation 2.433 T (wairauite).", "Measured: saturation moment per atom 2.4 μB (nearly complete atomic order).", "Measured: saturation moment per atom 2.5 μB (ordered CsCl type, 298 K, atomically ordered, approximate value)."], "ground_state": {"method": "r²SCAN", "program": "dft", "energy_above_hull_meV_per_atom": 0}, "notes_on_the_results": {"notes": ["By their coarse meshes of k-points, the list's energies can be several meV off.", "The polarisation is averaged over about 0.1 eV, and is negative since it favours the minority spin.", "This is the lowest state found from 11 collinear starts. The list's distances and energies, per Fe or Co atom, are from rougher runs with fewer k-points, on the structure relaxed from parallel spins. With the two compared states relaxed and with the full k-points, the best other state of short period lies 339 meV per Fe or Co atom higher. An order that turns over less often, as with two layers up and two down, lies closer to parallel spins, at +247 meV per Fe or Co atom with the full k-points, but isn't counted as the best other state. The list leaves out further states, from +385 up."]}}